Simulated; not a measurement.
{"formula": "Zn(NH3)CO3", "space_group": "Pna2_1", "property": "point defect", "of": {"defect": "interstitial Zn"}, "method": {"name": "r²SCAN+rVV10 supercell at one k-point, searched from several starting structures in PBEsol, corrected for its size, and set against HSE06's band edges", "program": "VASP 6.6.1, with our DFT code for the band edges and the permittivity, and pydefect 0.10.1 for the correction"}, "notes": ["Charges from +2 to −2 were calculated, in a supercell of 72 atoms whose images lie 9.2 Å apart. There, at one mean-value k-point, away from Γ, VASP relaxed eight defect structures with PBEsol, and then, with r²SCAN+rVV10, the best at each charge that the defect held. A relaxation stops, often at its first step in the second functional, once it is predicted to gain under 4 meV more in the first or 8 meV in the second, and that gain is counted. One that runs out of steps may have up to 50 meV left. The size correction (after Kumagai and Oba) uses a static permittivity of 4.5 to 5.2 by axis.", "Each charge's spin was chosen at a k-point that splits degenerate levels, and in PBEsol unless another came close there, so a higher one may be the true one. Only its likeliest places were calculated, so a lower one may have been missed. Only the nearest neighbours are listed, so longer bonds may be left out.", "The remaining notes are on the crystal's structure and ground state.", "The gap in r²SCAN+rVV10 is typically 20 to 30% too narrow, by our tests."], "caution": "Some of these results are doubtful; see the notes after them.", "values": {"stable_charges": null, "transition_levels": null, "formation_energy_with_fermi_level_at_valence_band_top_eV": null, "formation_energy_with_fermi_level_in_mid_gap_eV": null}, "structure": {"cell": {"a": 9.197, "b": 7.544, "c": 5.256}, "sites": [["Zn", "4a", 0.1426, 0.1825, 0], ["C", "4a", 0.122, 0.8616, 0.2578], ["O", "4a", 0.0148, 0.1065, 0.7241], ["O", "4a", 0.1606, 0.7188, 0.3731], ["O", "4a", 0.218, 0.9687, 0.1745], ["N", "4a", 0.0607, 0.3455, 0.2605], ["H", "4a", 0.0446, 0.6304, 0.7112], ["H", "4a", 0.0612, 0.2818, 0.4321], ["H", "4a", 0.11, 0.4654, 0.2861]], "relaxed_in": "r²SCAN+rVV10", "starting_structure": "a calculated one from the Materials Project"}, "ground_state": {"method": "r²SCAN+rVV10", "program": "our DFT code", "energy_above_hull_meV_per_atom": 3, "magnetic_order": "none"}, "notes_on_the_results": {"notes": ["The band edges are HSE06's, by our DFT code, 5.8 eV apart. Aligned by the mean electrostatic potential, HSE06's valence-band top lies 0.92 eV below r²SCAN+rVV10's, and its conduction-band bottom 0.55 eV above r²SCAN+rVV10's, whose gap is 4.33 eV with the supercell's settings. Unless it is said below, a deep level stays put while those edges move, so its depth changes by that edge's shift.", "The defect's levels aren't settled, since at a charge of +2 and −2 the whole cell rearranged. Started from the same rearrangement, the perfect supercell gains nothing that matters in PBEsol, so the rearrangement is the defect's own, and reaches too far for this cell.", "The study goes on without counting those runs of the defect, so none of the numbers below is settled. That leaves no calculated state at a charge of +2 and −2, though one there may be stable. It may lie far lower, so any formation energy below may be far too high, and any charge beyond those that were calculated is a guess. As the Fermi level rises through the gap, the defect's charge goes from +1 to 0, then −1. (+1/0) lies 2.33 eV above the valence-band top and 3.47 eV below the conduction-band bottom. (0/−1) lies 5.36 eV above the valence-band top and 0.44 eV below the conduction-band bottom.", "At a charge of +1, with one unpaired electron and 59% of the atoms' spin on one Zn, it has 3 O at 2.12 to 2.35 Å and 1 H at 2.57 Å, and one H atom has moved 0.9 Å away from it. At a charge of 0, it has 5 H at 2.41 to 3.05 Å, 3 O at 2.74 to 2.87 Å, 2 C at 2.90 to 2.93 Å and 3 Zn at 3.11 to 3.16 Å, and one H atom has moved 0.9 Å away from it. At a charge of −1, with one unpaired electron and 51% of the atoms' spin on two Zn, it has 3 H at 2.29 to 3.09 Å, 3 Zn at 2.46 to 3.27 Å, 2 O at 2.71 to 2.78 Å and 2 C at 2.75 to 3.22 Å, and one O atom has moved 1.1 Å away from it.", "Formation energy, not settled: 3.09 eV with the Fermi level in mid-gap (0.76 eV at the valence-band top and 2.66 eV at the conduction-band bottom), with a chemical potential, counted from the element at 0 K, of −0.94 eV for Zn, in equilibrium with elemental C, solid ZnO from the Materials Project, solid ZnCO₃ from the Materials Project, solid NH₄CH₂O₂N from the Materials Project and solid (NH₄)₂CO₃·H₂O from OQMD. By these energies the crystal can't form from H₂, N₂ and O₂ at 1000 K and 1 bar (−0.71 eV for H, −1.03 eV for N and −1.10 eV for O), so, of the growths that its competing phases allow, the one that needs the least of those gases is taken, whether or not it is the best. These energies put the crystal 3 meV per atom above its competing phases of other formulas, which is within the functional's error, so it is taken as level with them, which narrows the chemical potentials' range or fixes them.", "At a charge of +1 the defect can capture an electron from the conduction-band bottom, which frees 3.47 eV. Its luminescence isn't settled, since its levels aren't, so these numbers are only for information. The atoms then move, by 7.0 amu^½ Å in mass-weighted distance, and give 1.78 eV to phonons, so the emission peaks at 1.69 eV. Of that relaxation, 0.39 eV is the correction for the cell's size, mostly for the ions' polarisation beyond it. The motion and its forces are only those within the cell. By the forces that set off that motion, the phonons' mean energy is 50 meV, and so the Huang–Rhys factor is 36. That makes the band 0.70 eV wide at half its height in the cold, and 0.81 eV at 300 K. The two states' parabolas cross 0.40 eV up, which is the classical barrier to capture without light. Any error in HSE06's gap passes into these energies.", "At a charge of +2 and −2 at least one starting structure didn't settle, or rearranged the whole cell, and is left out.", "These further numbers aren't settled. States at a charge of +2 and −2 aren't counted, since the whole cell rearranged. If they are counted, then by r²SCAN+rVV10's own states, at +2, +1, 0, −1 and −2, (+2/0) lies 2.84 eV above the valence-band top, and (−1/−2) lies 0.16 eV below the conduction-band bottom."], "on_the_method": {"known_error": "This sort of defect wasn't checked systematically, but donors' levels deeper than 0.1 eV were 0.4 eV from measured ones on average, and anion vacancies' 0.6 eV; formation energies were 0.5 eV off for Schottky and Frenkel pairs, nearly all in halides, and a like calculation of neutral oxygen vacancies was 0.8 eV off."}}, "run_times": {"this_property": ["Our DFT code, r²SCAN single point (36 atoms, 45 k-points): 16 s on 4 vCPUs (AMD EPYC).", "Our DFT code, r²SCAN single point (36 atoms, 120 k-points): 16 s on 16 vCPUs (AMD EPYC).", "Our DFT code, r²SCAN single point with band energies (36 atoms, 45 k-points, bands at 54 k-points): 19 s on 16 vCPUs (AMD EPYC).", "Our DFT code, r²SCAN single point with band energies (36 atoms, 45 k-points, bands at 4 k-points): 25 s on 4 vCPUs (AMD EPYC).", "Our DFT code, HSE06 single point (36 atoms, 18 k-points): 58 s on 16 vCPUs (AMD EPYC).", "Our DFT code, r²SCAN single point with band energies (36 atoms, 64 k-points, bands at 4 k-points): 11 s on 16 vCPUs (AMD EPYC).", "Our DFT code, r²SCAN DFPT Γ-point phonons, permittivity and Born charges with their ground state (36 atoms, 45 k-points, further k-points of its own for the field's response): 84 s on 16 vCPUs (AMD EPYC).", "pydefect, finite-size charge corrections, 11 runs: 2 to 3 s each on 4 vCPUs, summing to 24 s.", "Its runs, timed or not, include those on the perfect crystal, and any on an element, but not those behind its hull of competing phases."]}}